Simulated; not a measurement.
{"formula": "SnGe2TeSe2", "space_group": "Cmc2_1", "property": "band gap under pressure", "method": {"name": "r²SCAN+rVV10, from cells of slightly less and more volume with the shape and atoms relaxed, at 0 K", "program": "dft", "known_error": "In our tests of r²SCAN on nine mostly stiff crystals without moments, the gap's dE/d ln V was on average 1.0 eV from the measured one and its dE/dP 7 meV per GPa, though a soft crystal's error per GPa can be many times that."}, "notes": ["Its molecules, chains or layers are only weakly bound to one another, so the modulus, and any slope per GPa, is rough.", "The slopes leave out spin–orbit coupling, which can change them.", "The remaining notes are on the crystal's structure and ground state.", "Without spin–orbit coupling, a narrow gap in r²SCAN+rVV10 of a compound of Sb, Te, Hg or Tl can be too wide as well as too narrow."], "caution": "Some of these results are doubtful; see the notes after them.", "values": {"gap_slope_with_pressure_meV_per_GPa": -153, "gap_slope_with_log_volume_eV": 4.36, "least_direct_gap_slope_with_log_volume_eV": 3.54, "hydrostatic_bulk_modulus_GPa": 28.6}, "structure": {"cell": {"a": 17.612, "b": 6.149, "c": 6.105}, "sites": [["Sn", "4a", 0, 0.2483, 0], ["Ge", "8b", 0.1678, 0.2053, 0.4546], ["Te", "4a", 0, 0.2531, 0.5088], ["Se", "8b", 0.1683, 0.2027, 0.0321]], "relaxed_in": "r²SCAN+rVV10", "starting_structure": "a calculated one from the Alexandria database"}, "ground_state": {"method": "r²SCAN+rVV10", "program": "dft", "energy_above_hull_meV_per_atom": 86, "band_gap_eV": 0.6, "band_gap_with_spin_orbit_eV": 0.52, "magnetic_order": "none"}, "notes_on_the_results": {"notes": ["With 2% less and more volume (steps of 0.02 in ln V), and the shape and atoms relaxed, the pressure changes by +0.62 and −0.52 GPa, which is a bulk modulus of 28.6 GPa. Each 1% of volume changes a by 0.27%, b by 0.42% and c by 0.32%.", "The r²SCAN+rVV10 gap changes by −84 meV when squeezed and by +90 meV when stretched, so dE/d ln V is 4.36 eV and dE/dP is −152.5 meV per GPa.", "The least direct gap changes by −74 meV when squeezed and by +68 meV when stretched, so its dE/d ln V is 3.54 eV and its dE/dP is −124.0 meV per GPa.", "Its elastic constants didn't settle whether the structure is mechanically stable, and these results are for it with its symmetry kept."]}, "run_times": {"this_property": ["r²SCAN+rVV10 relaxation in a fixed cell, 6 runs (12 atoms, 144 k-points): from 15 s (4 steps) to 55 s (3 steps) on 16 vCPUs, summing to 3.9 min.", "r²SCAN+rVV10 single point with band energies, 3 runs (12 atoms, 75 k-points, bands at 56 k-points): 8 to 21 s each on 16 vCPUs, summing to 37 s.", "Together these used 72 vCPU-minutes."]}}